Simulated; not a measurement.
{"formula": "Ba2SrI6", "space_group": "P-62m", "property": "lattice thermal conductivity", "of": {"temperature_K": 300}, "method": {"name": "the phonons' Boltzmann equation with three-phonon, four-phonon and isotope scattering, and wave-like tunnelling between branches, on forces from r²SCAN+rVV10", "program": "The DFT code, phono3py 4.13 and FourPhonon 1.3, with our own scripts for the force constants", "known_error": "In our test of r²SCAN near 300 K on 7 crystals with such strongly damped phonons, it was typically a factor of 1.4 from the measured value, and mostly too low."}, "notes": ["Ba and Sr are ordered here on sites with like surroundings, over which a real sample may mix them at random. The conductivity is the ordered model's. Scattering by disorder is left out, so the disordered alloy's may be several times lower, above all where it mixes unlike masses.", "The conductivity is a mean over directions, for the perfect lattice as it is at 0 K, whether or not that survives to this temperature.", "The force constants were fitted to the forces in 100 randomly displaced supercells, with Born charges found by perturbation theory with r²SCAN.", "The strongest bonds set the cubic forces' share, which says little of a loosely held atom.", "The carriers' medians are weighted by the heat that each mode carries, and that of the free path needn't be the product of the other two. These medians follow whichever modes still carry the heat, so more scattering can raise them.", "Branches are counted from the lowest at each wavevector.", "The phonons' mesh has 1,215 wavevectors, and a listed mode's share of the heat is that of all its equivalent wavevectors together. The modes nearest Γ also stand for the longer waves that the mesh misses, so their shares, and those of the lowest frequencies, depend on the mesh.", "Tunnelling between branches is in the conductivity, and is left out of the shares of the heat and of the medians.", "An element's sites are numbered in the order in which the structure lists them.", "Wavevectors q are in the reciprocal axes of the conventional cell.", "The values leave out spin–orbit coupling.", "The remaining notes are on the crystal's structure and ground state.", "The gap of a halide in r²SCAN+rVV10 is typically 25 to 35% too narrow, by our tests.", "With spin–orbit coupling a gap in r²SCAN+rVV10 is usually too narrow, so it needn't be nearer the real one than the gap without."], "caution": "Some of these results are doubtful; see the notes after them.", "values": {"conductivity_W_per_m_K": 0.54, "conductivity_by_axis_W_per_m_K": {"a": 0.51, "b": 0.51, "c": 0.62}, "isotopically_pure_conductivity_W_per_m_K": 0.54, "conductivity_in_100_nm_grains_W_per_m_K": 0.49, "conductivity_by_axis_within_one_100_nm_grain_W_per_m_K": {"a": 0.46, "b": 0.46, "c": 0.56}, "frequency_below_which_heat_is_carried_in_100_nm_grains_cm-1": {"50%": 34, "90%": 88}, "percent_of_heat_by_the_lowest_three_branches_in_100_nm_grains": 59, "lattice_thermal_diffusivity_mm2_per_s": 0.53, "isochoric_heat_capacity_MJ_per_m3_K": 1.03, "heat_carriers": {"median_free_path_nm": 6.1, "median_speed_km_per_s": 1.4, "median_lifetime_ps": 3.5, "percent_of_heat_capacity_that_carries_half_the_heat": 1.8}, "frequency_below_which_heat_is_carried_cm-1": {"50%": 29, "90%": 85}, "percent_of_heat_by_frequency_cm-1": {"0 to 10": 8, "10 to 20": 23, "20 to 30": 20, "30 to 40": 11, "40 to 50": 11, "50 to 60": 6, "60 to 70": 4, "70 to 80": 4, "80 to 90": 5, "90 to 100": 3, "over 100": 5}, "percent_of_heat_by_branch": {"1": 20, "2": 17, "3": 26, "4": 3, "5": 4, "6": 3, "7 to 27": 26}, "modes_that_carry_the_most_heat": [{"branch": 3, "at": "q = (1/9, 0, 0)", "equivalent_wavevectors": 6, "frequency_cm-1": 13, "speed_km_per_s": 2.8, "lifetime_ps": 24, "percent_of_heat": 5.0}, {"branch": 3, "at": "q = (1/9, 0, 1/15)", "equivalent_wavevectors": 12, "frequency_cm-1": 19, "speed_km_per_s": 2.9, "lifetime_ps": 10, "percent_of_heat": 3.9}, {"branch": 1, "at": "q = (1/9, 0, 1/15)", "equivalent_wavevectors": 12, "frequency_cm-1": 9, "speed_km_per_s": 1.4, "lifetime_ps": 30, "percent_of_heat": 2.5}, {"branch": 3, "at": "q = (0, 0, 1/15)", "equivalent_wavevectors": 2, "frequency_cm-1": 12, "speed_km_per_s": 2.6, "lifetime_ps": 36, "percent_of_heat": 2.2}, {"branch": 1, "at": "q = (1/9, 0, 0)", "equivalent_wavevectors": 6, "frequency_cm-1": 7, "speed_km_per_s": 1.6, "lifetime_ps": 33, "percent_of_heat": 2.1}, {"branch": 2, "at": "q = (1/9, 0, 0)", "equivalent_wavevectors": 6, "frequency_cm-1": 8, "speed_km_per_s": 1.8, "lifetime_ps": 24, "percent_of_heat": 1.9}, {"branch": 2, "at": "q = (1/9, 0, 1/15)", "equivalent_wavevectors": 12, "frequency_cm-1": 11, "speed_km_per_s": 1.6, "lifetime_ps": 14, "percent_of_heat": 1.7}, {"branch": 3, "at": "q = (1/9, 1/9, 0)", "equivalent_wavevectors": 6, "frequency_cm-1": 24, "speed_km_per_s": 2.9, "lifetime_ps": 10, "percent_of_heat": 1.6}], "heat_capacity_weighted_anharmonic_linewidth_percent_of_frequency": 5.4, "cubic_forces_at_classical_thermal_displacements_percent_of_harmonic": 21, "four_phonon_percent_of_heat_carrying_phonons_scattering": 14, "tunnelling_percent_of_conductivity": 27}, "structure": {"cell": {"a": 9.13, "c": 4.961}, "sites": [["Ba", "2c", "1/3", "2/3", 0], ["Sr", "1b", 0, 0, 0.5], ["I", "3f", 0.2505, 0, 0], ["I", "3g", 0.5934, 0, 0.5]], "relaxed_in": "r²SCAN+rVV10", "starting_structure": "a calculated one from the Materials Project"}, "ground_state": {"method": "r²SCAN+rVV10", "program": "dft", "energy_above_hull_meV_per_atom": 0, "magnetic_order": "none"}, "notes_on_the_results": {"notes": ["The conductivity would be 13% higher without four-phonon scattering, and unchanged in the relaxation-time approximation.", "Our own correction for the longest sound waves, which phono3py's mesh samples poorly, gives 7% of the conductivity.", "The grains' walls are taken to scatter every phonon. The conductivity in grains includes 0.15 W/(m K) of tunnelling, which was calculated again with the walls' scattering added to the modes' widths. The values by axis within one grain include tunnelling.", "Tunnelling isn't calculated again for the mean values without four-phonon scattering and with one isotope of each element, but is held at 0.15 W/(m K).", "By the fitted force constants, the lowest optical mode at Γ is 46 cm⁻¹, moving the atoms mostly along c, with 58% of its kinetic energy on Ba, 30% on I (30% on I1) and 12% on Sr; and the lowest mode of the waves that double the cell, at A, is 16 cm⁻¹, with 80% of its kinetic energy on I (47% on I1 and 33% on I2) and 20% on Sr. Under 40 cm⁻¹ the fit can be off by tens of cm⁻¹, and can hide a weak instability. A mode can be low because its atoms are heavy, so these shares needn't show which atom is held most loosely.", "At 300 K its phonons are strongly damped. Heat then also shifts their frequencies, which is left out, and can change the value by a third or more.", "A separate calculation of its harmonic spectrum, by frozen waves, found no imaginary mode at its own wavevectors."]}, "run_times": {"this_property": ["Drawing of randomly displaced supercells: 1 s on 4 vCPUs (Intel Xeon).", "r²SCAN+rVV10 single point, 24 runs: from 21 s (27 atoms, 4 k-points) to 46 s (36 atoms, 3 k-points) on 4 vCPUs (Intel Xeon), summing to 14 min.", "r²SCAN+rVV10 single point, 80 runs: from 6 s (36 atoms, 4 k-points) to 39 s (45 atoms, 4 k-points) on 16 vCPUs, summing to 22 min.", "r²SCAN DFPT permittivity and Born charges with their ground state (9 atoms, 45 k-points, further k-points of its own for the field's response): 22 s on 16 vCPUs (Intel Xeon).", "phono3py and FourPhonon, phonon Boltzmann transport with three-phonon scattering and randomly sampled four-phonon processes, after a fit of force constants to given forces (9 atoms, 1,215 three-phonon q-points): 3.9 min on 16 vCPUs (AMD EPYC).", "Together these used 7.8 vCPU-hours."]}}